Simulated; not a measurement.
{"formula": "TlCr2Se4", "space_group": "P2/m", "property": "relaxed structure and formation energy", "method": {"name": "r²SCAN+rVV10", "program": "our DFT code"}, "notes": ["A learned potential took the relaxation's first steps, and DFT finished it. No distortion of lower symmetry was looked for, except any that an order of spins or orbitals brings, so the crystal may be unstable against one.", "The values with spin–orbit coupling rest on a further run, with no atom moved and the spins started along c. All the others leave it out. In our tests on six compounds, our DFT code and VASP differed by 0.01 eV per atom on average in the coupling's effect on the formation energy.", "The hull is built from a list of measured and predicted phases of these elements, in the same method. Most of those were relaxed by a learned potential and then loosely by DFT, which in a few left the potential's cell as it was.", "In our tests the cohesive energies of 22 transition metals missed by 0.4 eV per atom on average, and a compound carries its elements' errors in proportion.", "Without spin–orbit coupling, which lowers free atoms of Tl, Pb, Bi and Po, the cohesive energy is too high.", "The states at the Fermi level are averaged over about 0.1 eV.", "A label such as Cr1 counts that element's sites, in the structure's order.", "The formation energy is relative to hcp Tl, antiferromagnetic bcc Cr and trigonal Se.", "Our list of phases has no other structure of this formula, so none was compared.", "Without a U, r²SCAN+rVV10 can turn an insulating sulfide or selenide with moments into a metal, as r²SCAN did GaV₄S₈ in our tests, though most such metals had no gap in HSE06 either.", "r²SCAN+rVV10 can give a metal moments that are too large, or that the real one lacks, and can choose the wrong order."], "structure": {"cell": {"a": 6.182, "b": 3.627, "c": 7.733, "beta": 90.51}, "sites": [["Tl", "1a", 0, 0, 0], ["Cr", "1c", 0, 0, 0.5], ["Cr", "1h", 0.5, 0.5, 0.5], ["Se", "2m", 0.3342, 0, 0.3161], ["Se", "2n", 0.1674, 0.5, 0.6834]], "relaxed_in": "r²SCAN+rVV10", "before_relaxation": {"source": "a calculated one, made by putting other elements into a structure from the Materials Project or the Crystallography Open Database and relaxing it with the learned potential PET-OMat", "space_group": "P2/m", "cell": {"a": 6.197, "b": 3.662, "c": 7.977, "beta": 90.04}, "sites": [["Tl", "1a", 0, 0, 0], ["Cr", "1c", 0, 0, 0.5], ["Cr", "1h", 0.5, 0.5, 0.5], ["Se", "2m", 0.3364, 0, 0.3225], ["Se", "2n", 0.1655, 0.5, 0.6782]]}}, "values": {"formation_energy_eV_per_atom": -0.692, "energy_above_hull_meV_per_atom": 33, "cohesive_energy_eV_per_atom": 3.64, "band_gap_eV": 0.0, "states_at_fermi_level_per_eV_per_atom": 0.32, "unenhanced_sommerfeld_coefficient_mJ_per_K2_per_mol_of_atoms": 0.75, "density_g_per_cm3": 5.98, "volume_Å3_per_atom": 24.77, "magnetic_order": "ferromagnetic", "kind_of_order_is_decided_in_this_method": true, "net_moment_μB_per_formula_unit": 5.22, "formation_energy_with_spin_orbit_eV_per_atom": -0.674, "band_gap_with_spin_orbit_eV": 0.0, "states_at_fermi_level_with_spin_orbit_per_eV_per_atom": 0.3, "dimensions_of_bonding": 3, "is_polar": false, "nearest_neighbours_Å": {"Cr–Se": 2.51, "Tl–Se": 3.19}, "neighbours": {"Tl": "6 Se (2 at 3.19 and 4 at 3.22 Å) and 2 Tl at 3.63 Å", "Cr1": "6 Se at 2.52 Å [CrSe₆ octahedron]", "Cr2": "6 Se (2 at 2.51 and 4 at 2.52 Å) [CrSe₆ octahedron]", "Se1": "3 Cr at 2.52 Å and 1 Tl at 3.19 Å", "Se2": "3 Cr (1 at 2.51 and 2 at 2.52 Å) and 2 Tl at 3.22 Å"}, "shortest_distances_of_other_pairs_Å": {"Cr–Cr": 3.58, "Tl–Cr": 3.87}, "lowest_mixture_of_other_formulas": [{"formula": "TlCr3Se5", "space_group": "C2/m", "share_of_atoms": 0.857, "formation_energy_eV_per_atom": -0.804, "structure_is_from": "the Materials Project"}, {"formula": "TlSe", "space_group": "I4/mcm", "share_of_atoms": 0.095, "formation_energy_eV_per_atom": -0.371, "structure_is_from": "the Materials Project"}, {"formula": "Se", "share_of_atoms": 0.048}], "energy_above_that_mixture_meV_per_atom": 33}, "notes_on_the_results": {"notes": ["Through its 6 Se, Tl shares faces with 2 Cr, edges with 2 Tl, and corners with 12 Cr. Through its 6 Se, Cr1 shares faces with 2 Tl, edges with 6 Cr, and corners with 4 Tl. Through its 6 Se, Cr2 shares edges with 6 Cr, and corners with 8 Tl.", "The relaxed crystal is itself among the listed phases, one from Alexandria."], "on_the_method": {"known_error": "On compounds with a large volume per atom in our tests, it missed measured formation enthalpies by 0.06 eV per atom and volumes by 1.7% on average. Its competing phases and elements may have used any of our builds. Put on one zero, their energies agreed within 0.13 meV per atom in nine of ten, but about one magnetic run in fifty ended in another state."}}, "run_times": {"relaxation_and_ground_state": ["Our DFT code, r²SCAN+rVV10 single point, 2 runs (7 atoms): 17 s (60 k-points, spin-polarised) and 21 s (270 k-points, light settings) on 4 vCPUs (Intel Xeon).", "Our DFT code, r²SCAN+rVV10 single point, 13 runs (spin-polarised, light settings): from 9 s (7 atoms, 270 k-points) to 42 s (14 atoms, 135 k-points) on 16 vCPUs (Intel Xeon), summing to 5.3 min.", "Our DFT code, r²SCAN+rVV10 relaxation, 3 runs (spin-polarised): from 28 s (7 atoms, 200 k-points, 6 steps) to 79 s (7 atoms, 512 k-points, 4 steps) on 16 vCPUs (Intel Xeon), summing to 2.7 min.", "Our DFT code, r²SCAN+rVV10 single point with band energies (7 atoms, 512 k-points, bands at 356 k-points, spin-polarised): 37 s on 16 vCPUs (Intel Xeon).", "Our DFT code, r²SCAN+rVV10 single point with density of states (7 atoms, 96 k-points, 768-point k-mesh for the density of states, spin-polarised): 8 s on 16 vCPUs (Intel Xeon).", "Our DFT code, r²SCAN+rVV10+SOC single point with density of states (7 atoms, 96 k-points, 768-point k-mesh for the density of states): 72 s on 16 vCPUs (Intel Xeon).", "Together these used 2.7 vCPU-hours."]}}